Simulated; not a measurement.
{"formula": "Tl2SnS3", "space_group": "C2/m", "property": "an insulator's gap by self-consistent GW, the same whatever the starting functional", "method": {"name": "QSGW, starting from the crystal as relaxed in r²SCAN+rVV10", "program": "VASP 6.6.1; our DFT code", "as_run": ["QSGW, by VASP on top of our DFT code's G₀W₀, on the structure that r²SCAN+rVV10 relaxed in our DFT code, without spin–orbit coupling or phonons. Starting from HSE06, the levels and orbitals are iterated in both G and the screening."], "by_quantity": ["band gap, least direct gap: QSGW"], "in_general": "Quasiparticle self-consistent GW iterates the levels and orbitals until they reproduce themselves, so it doesn't depend on the starting functional. Its screening lacks the attraction between electrons and holes and is too weak, so its gaps were 0.55 eV wider than measured ones on average over 154 crystals (Großmann and colleagues, 2025). Spin–orbit coupling and phonons, which both narrow gaps, are left out. Our DFT code calculates the first step and VASP the further cycles. Our own scripts extrapolate the first step in plane waves and k-points, add the cycles' change, corrected for their coarse mesh, and interpolate onto denser bands."}, "notes": ["QSGW, by VASP on top of our DFT code's G₀W₀, on the structure that r²SCAN+rVV10 relaxed in our DFT code, without spin–orbit coupling or phonons. Starting from HSE06, the levels and orbitals are iterated in both G and the screening."], "values": {"band_gap_by_QSGW_in_eV": 2.17, "least_direct_gap_by_QSGW_in_eV": 2.26}, "structure": {"cell": {"a": 22.97, "b": 3.851, "c": 7.376, "beta": 93.69}, "sites": [["Tl", "4i", 0.0076, 0, 0.2535], ["Tl", "4i", 0.1614, 0, 0.7854], ["Sn", "4i", 0.3496, 0, 0.7224], ["S", "4i", 0.2172, 0, 0.2815], ["S", "4i", 0.4099, 0, 0.4742], ["S", "4i", 0.4139, 0, 0.9874]], "relaxed_in": "r²SCAN+rVV10", "starting_structure": "a measured one from the Crystallography Open Database"}, "notes_on_the_results": {"notes": ["Band gap by QSGW: 2.17 eV, indirect, from Γ to the zone-boundary point k = (0.5, 0.5, 0). The least direct gap is 2.26 eV, at Γ. Here k is in the reciprocal axes of the conventional cell.", "Between the two edge states HSE06 gives a gap of 1.40 eV, one step of GW from it gives 1.96 and QSGW gives 2.17.", "Spin–orbit coupling narrows r²SCAN's gap by 0.24 eV, which isn't included."], "on_the_method": {"caveats": ["The numerical error is about ±0.27 eV, its largest part from the last cycles' scatter."], "uncertainty_of_the_calculation": {"band gap": "0.27 eV"}}}, "run_times": {"this_calculation": ["Our DFT code, G₀W₀@HSE06 quasiparticle energies with their ground state (12 atoms, 10 k-points, 797 bands, 100 eV screening cutoff): 70 s on 4 vCPUs (AMD EPYC).", "Our DFT code, G₀W₀@HSE06 quasiparticle energies with their ground state (12 atoms, 25 k-points, 797 bands, 100 eV screening cutoff): 54 s on 16 vCPUs (Intel Xeon).", "Our DFT code, G₀W₀@r²SCAN quasiparticle energies with their ground state, 2 runs (12 atoms, 4 k-points): 11 s (797 bands, 100 eV screening cutoff) and 21 s (877 bands, 105 eV screening cutoff) on 4 vCPUs (AMD EPYC).", "Our DFT code, G₀W₀@r²SCAN quasiparticle energies with their ground state (12 atoms, 4 k-points, 1,649 bands, 165 eV screening cutoff): 22 s on 16 vCPUs (AMD EPYC).", "Our DFT code, G₀W₀@r²SCAN quasiparticle energies with their ground state (12 atoms, 4 k-points, 3,182 bands, 260 eV screening cutoff): 2.2 min on 60 vCPUs (AMD EPYC).", "Our DFT code, r²SCAN+rVV10 single point with band energies, 2 runs (12 atoms, 36 k-points): 5 s (bands at 2 k-points) and 7 s (bands at 10 k-points) on 4 vCPUs (AMD EPYC).", "Our DFT code, r²SCAN single point, 2 runs (12 atoms): 5 s (36 k-points) and 11 s (120 k-points) on 4 vCPUs (AMD EPYC).", "Our DFT code, r²SCAN single point with band energies (12 atoms, 36 k-points, bands at 75 k-points): 10 s on 16 vCPUs (AMD EPYC).", "Our DFT code, r²SCAN single point with band energies, 3 runs (12 atoms, 36 k-points): from 7 s (bands at 15 k-points) to 9 s (bands at 20 k-points) on 4 vCPUs, summing to 24 s.", "Our DFT code, r²SCAN+SOC single point with band energies (12 atoms, 36 k-points, with a search for the band edges over many further k-points): 14 s on 16 vCPUs (Intel Xeon)."]}}